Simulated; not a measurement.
{"formula": "SrMgBi2", "space_group": "P4/nmm", "property": "orbital make-up of the electronic states", "method": {"name": "r²SCAN+rVV10, with Löwdin's projections of the states", "program": "our DFT code", "known_error": "In our tests on 61 crystals, our DFT code and VASP agreed within 0.05 eV on a centre and 1 point on a share nine times in ten, but another choice of orbitals often changes a share by 10 to 60% of itself, and typically moves a centre by 0.1 eV, or by 0.3 for an early metal's d and 0.7 for a metal's p."}, "notes": ["Our DFT code projects the states on free atoms' orbitals, made orthogonal by Löwdin's method, and our own script averages over energy, so counts and shares are approximate.", "A shell's centre is the mean energy of the middle 80% of its filled states, over all its element's atoms, and its marks are the means around their 10% and 90% points. Its count includes its share of the bonds, so a formally empty shell has one too.", "Energies are from the Fermi level, and states are counted down to −17 eV. A shell may have gaps between its marks, so its centre is a mean and needn't be a level. Weight in a distant band can pull a mark far out, and the centre too.", "Densities of states are of both spins, and are converged to about 5%, except beside narrow peaks and in dips. Those at the Fermi level are averaged over about 0.1 eV, so beside a steep edge they take in its tail.", "The rest of the states lies in shells that aren't named, such as most elements' outer s, or in no orbital, as between the atoms. Most metals' empty p shells aren't projected on, so their neighbours' counts and shares take in part of that weight.", "The empty d shell of Sr is projected on for the shares, and not for the counts.", "The d shell of Sr is wide enough to take in part of the neighbours' states, so its weight at the Fermi level can be too high.", "These states are calculated without spin–orbit coupling, which would split Bi 6p."], "values": {"filled_shells": {"Bi 6s": {"electrons_per_atom": 1.8, "centre_eV": -10.82, "lower_mark_eV": -11.7, "upper_mark_eV": -7.7}, "Bi 6p": {"electrons_per_atom": 4.3, "centre_eV": -2.3, "lower_mark_eV": -4.3, "upper_mark_eV": -0.9}}, "states_at_the_fermi_level_per_eV_per_atom": 0.23, "mean_states_per_eV_per_atom_in_ranges_from_the_fermi_level": {"−1.5 to 0 eV": 0.47, "−0.3 to 0 eV": 0.2, "0 to 0.3 eV": 0.093, "0 to 1.5 eV": 0.24}, "shares_at_the_fermi_level_percent": {"Bi 6p": 57, "Sr 4d": 38, "Bi 6s": 2, "the rest": 2}, "states_at_the_fermi_level_per_eV_per_atom_of_its_element": {"Sr 4d": 0.35, "Bi 6s": 0.01, "Bi 6p": 0.27}}, "structure": {"origin_choice": 2, "cell": {"a": 4.599, "c": 11.947}, "sites": [["Sr", "2c", 0.25, 0.25, 0.2775], ["Mg", "2a", 0.75, 0.25, 0], ["Bi", "2b", 0.75, 0.25, 0.5], ["Bi", "2c", 0.25, 0.25, 0.8438]], "relaxed_in": "r²SCAN+rVV10", "starting_structure": "a calculated one from the Alexandria database"}, "ground_state": {"method": "r²SCAN+rVV10", "program": "our DFT code", "energy_above_hull_meV_per_atom": 11, "magnetic_order": "none"}, "notes_on_the_results": {"notes": ["Within 1.5 eV of the Fermi level the density of states, per eV and atom and averaged over about 0.1 eV, is highest (0.89) at −1.45 eV. Within 1.5 eV of the Fermi level it is lowest (0.092) at +0.10 eV.", "The remaining notes are on the crystal's structure and ground state.", "Spin–orbit coupling takes the ground state's density of states at the Fermi level from 0.23 to 0.31 per eV per atom."]}, "run_times": {"this_property": ["Our DFT code, r²SCAN+rVV10 single point with density of states, 2 runs (8 atoms, 192 k-points, 1,176-point k-mesh for the density of states): 17 s each on 16 vCPUs (AMD EPYC).", "Of these, the runs added for the analysis of the shells (methods run: r²SCAN+rVV10) used 4.5 vCPU-minutes.", "Of these, the runs added for the analysis of the Fermi level (methods run: r²SCAN+rVV10) used 4.5 vCPU-minutes.", "A calculation may also rest on runs that weren't added for it."]}}